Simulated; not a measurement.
{"formula": "Mo2FePt", "space_group": "Pmmm", "property": "magnetocrystalline anisotropy and orbital moments", "method": {"name": "r²SCAN with spin–orbit coupling, in the projected form, by second variation, summed by tetrahedra", "program": "dft", "known_error": "On 20 ferromagnetic metals in our tests, given their measured structures and orders, it had the measured easy direction for 16 and the anisotropy constant within a factor of two for 10, but another order can reverse its sign. r²SCAN has no unique form for spins that can tilt. On 60 random magnets with small cells, in the DFT code but with smearing, older PAW data and coarser k-meshes, the spin–orbit part in its multicollinear form, which we trust less, differed from the projected form's by a median of 21%, and had the other sign for 6. In the projected form, second variation came within 10% of self-consistent runs for 56 of the 58 of those that had both."}, "notes": ["With so heavy an element, second variation can be a third off a self-consistent result.", "The anisotropy is for 0 K, and includes the dipolar energy. We haven't tested the orbital moments against measurements.", "The remaining notes are on the crystal's structure and ground state.", "r²SCAN puts the magnetic metals Cr, Fe and Co too low in energy beside many of their compounds, so one that has been made can seem unstable, most of all where that element is among its competing phases.", "r²SCAN can give a metal moments that are too large, or that the real one lacks, and can choose the wrong order."], "structure": {"cell": {"a": 2.699, "b": 3.942, "c": 5.426}, "sites": [["Mo", "2q", 0, 0, 0.232], ["Fe", "1f", 0.5, 0.5, 0], ["Pt", "1h", 0.5, 0.5, 0.5]], "relaxed_in": "r²SCAN", "starting_structure": "a calculated one from the Alexandria database"}, "values": {"anisotropy_constant_MJ_per_m3": 2.21, "anisotropy_energy_meV_per_magnetic_atom": 0.8, "easy_axis": "c", "hard_axis": "a", "direction_is_clear_of_the_k_point_error": true, "orbital_moments_μB": {"spins along c": {"Fe": 0.083}, "spins along b": {"Fe": 0.036}}}, "ground_state": {"method": "r²SCAN", "program": "dft", "energy_above_hull_meV_per_atom": 140, "magnetic_order": "antiferromagnetic"}, "notes_on_the_results": {"notes": ["In the calculated order, spins are parallel out to 2.70 Å, and opposed in all of the Fe–Fe pairs at 3.94 Å and in all at 4.78 Å. The real crystal's pattern can be another.", "Spin–orbit coupling is added to the collinear state by second variation. In r²SCAN the spin moments within atomic spheres are Fe ±2.50 μB.", "The easiest direction is c. Spins along b cost 0.80 meV per magnetic atom more, and along a, the hardest, 1.00. The barrier between the first two is K = 2.21 MJ/m³, to within about 0.09 from the k-points and how they are summed.", "In meV per magnetic atom, the energy along b less that along c is made of +0.73 from spin–orbit coupling in second variation with smearing, +0.05 from removing the smearing and +0.02 from the dipolar fields between the atoms (without a sample's shape). Half the change in each element's spin–orbit energy is Mo +0.39, Fe +0.37, Pt −0.05. That splits what two elements cause together equally between them, and would add up to the first part if second order were exact.", "Orbital moments are means over a site's atoms, projected on orthogonalised (Löwdin) atomic orbitals, in second variation, and positive where parallel to the atom's spin.", "The dipolar part is summed over the spin density of the run without spin–orbit coupling. It leaves out each atom's field on itself, taking an atom to be all the points that lie nearest to it.", "In its projected form, r²SCAN sees the spin density only along the direction that is being tested, so a tilt of the spins away from that direction has no exchange field.", "The finest k-mesh has 4,096 points. The directions' energies are summed on it by tetrahedra, which have no smearing but converge more slowly with the k-mesh. The density, the spin and orbital moments and the elements' shares have a Gaussian smearing of 0.1 eV. The PAW data and the cutoff, of 627 eV, are the defaults of the DFT code."]}, "run_times": {"this_property": ["r²SCAN single point (8 atoms, 512 k-points, spin-polarised): 62 s on 4 vCPUs (Intel Xeon).", "NumPy and SciPy, dipolar sum over the spin density: 4 s on 4 vCPUs (Intel Xeon).", "r²SCAN single point with force-theorem magnetic anisotropy, continued from the converged state (8 atoms, 512 k-points, 4,096-point k-mesh for the non-self-consistent bands, spin-polarised): 6.3 min on 4 vCPUs (Intel Xeon).", "Together these used 30 vCPU-minutes."]}}